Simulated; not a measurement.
{"formula": "SiH2Cl2", "space_group": "Fdd2", "property": "relaxed structure and formation energy", "method": {"name": "r²SCAN+rVV10", "program": "dft", "known_error": "On molecular and organic crystals with hydrogen in our tests, none with a Hubbard U, it put 14 formation energies 0.1 eV per atom below their measured enthalpies, and made volumes 5% too small, on average. Its competing phases and elements may have used any of our builds. Put on one zero, their energies agreed within 0.13 meV per atom in nine of ten, but about one magnetic run in fifty ended in another state."}, "notes": ["A learned potential took the relaxation's first steps, and DFT finished it. No distortion of lower symmetry was looked for, except any that an order of spins or orbitals brings, so the crystal may be unstable against one.", "The hull is built from a list of measured and predicted phases of these elements, in the same method. Most of those were relaxed by a learned potential and then loosely by DFT, which in a few left the potential's cell as it was.", "The formation energy leaves out zero-point energy, which matters with so much hydrogen.", "The cohesive energy is relative to free atoms, and not to free molecules.", "The formation energy is relative to diamond Si, H₂ molecules and Cl₂ molecules.", "In a crystal of molecules, the gap in r²SCAN+rVV10 was typically 35 to 45% narrower than by G₀W₀ in our tests."], "caution": "Some of these results are doubtful; see the notes after them.", "structure": {"cell": {"a": 12.234, "b": 14.804, "c": 4.488}, "sites": [["Si", "8a", 0, 0, 0], ["H", "16b", 0.0136, 0.083, 0.8247], ["Cl", "16b", 0.1144, 0.2348, 0.5145]], "relaxed_in": "r²SCAN+rVV10", "before_relaxation": {"source": "a calculated one, made by putting other elements into a structure from the Materials Project or the Crystallography Open Database and relaxing it with the learned potential PET-OMat", "space_group": "Fdd2", "cell": {"a": 11.595, "b": 16.61, "c": 5.595}, "sites": [["Si", "8a", 0, 0, 0], ["H", "16b", 0.0426, 0.0685, 0.8544], ["Cl", "16b", 0.1169, 0.2098, 0.4607]]}}, "values": {"formation_energy_eV_per_atom": -0.757, "energy_above_hull_meV_per_atom": 13, "cohesive_energy_eV_per_atom": 3.18, "band_gap_eV": 5.71, "gap_is_direct": false, "least_direct_gap_eV": 5.8, "density_g_per_cm3": 1.65, "volume_Å3_per_atom": 20.32, "magnetic_order": "none", "dimensions_of_bonding": 0, "is_polar": true, "nearest_neighbours_Å": {"Si–H": 1.47, "Si–Cl": 2.05}, "neighbours": {"Si": "2 H at 1.47 Å (115° apart) and 2 Cl at 2.05 Å (Cl–Si–Cl 109°) [SiH₂Cl₂ tetrahedron, angles 108 to 115°]", "H": "1 Si at 1.47 Å", "Cl": "1 Si at 2.05 Å"}, "lowest_mixture_of_other_formulas": [{"formula": "SiHCl3", "space_group": "Pnma", "share_of_atoms": 0.5, "formation_energy_eV_per_atom": -1.14, "structure_is_from": "our own calculations"}, {"formula": "SiH3Cl", "space_group": "Cmc2_1", "share_of_atoms": 0.5, "formation_energy_eV_per_atom": -0.385, "structure_is_by_analogy": true}], "energy_above_that_mixture_meV_per_atom": 5}, "notes_on_the_results": {"notes": ["The crystal's relaxation moved far from the starting structure.", "The strongest bonds, judged by their lengths, form separate SiH₂Cl₂ groups, and the shortest contact between those is H–Cl at 2.92 Å. Between atoms other than H it is Cl–Cl at 3.62 Å.", "The crystal lies 13 meV per atom above another structure of this formula, one from our own calculations in space group C2/c. That structure has a formation energy of −0.770 eV per atom and 18.8 Å³ per atom, and is listed with 10 atoms in its primitive cell. It is made of separate SiH₂Cl₂ molecules with the same bonds as the crystal's. On its own mesh of k-points, that structure's gap is 6.0 eV in r²SCAN+rVV10.", "No moments survive from a start with parallel spins.", "The band gap is indirect, from Γ to a point near k = (0.58, 0, 0). At their nearest, the two edges' k-points lie 0.30 Å⁻¹ apart. The least direct gap lies at a point near k = (0.47, 0, 0). Here k is in the reciprocal axes of the conventional cell."]}, "run_times": {"relaxation_and_ground_state": ["The learned potential PET-MAD, first guess at the structure, which DFT may not use (10 atoms): 18 s on 4 vCPUs (AMD EPYC).", "r²SCAN+rVV10 single point (10 atoms, 48 k-points, spin-polarised): 17 s on 4 vCPUs (Intel Xeon).", "r²SCAN+rVV10 relaxation, 2 runs (10 atoms, 48 k-points): 10 s (2 steps) and 32 s (11 steps) on 4 vCPUs (Intel Xeon).", "r²SCAN+rVV10 relaxation (10 atoms, 192 k-points, 2 steps): 10 s on 16 vCPUs (Intel Xeon).", "r²SCAN+rVV10 single point with band energies (10 atoms, 48 k-points, bands at 89 k-points): 16 s on 16 vCPUs (Intel Xeon).", "r²SCAN+rVV10 single point with band energies, 2 runs (10 atoms, 48 k-points): 10 s (bands at 8 k-points) and 12 s (bands at 27 k-points) on 4 vCPUs (Intel Xeon).", "Together these used 14 vCPU-minutes."]}}